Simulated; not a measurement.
{"material": "amorphous SiO₂/largely crystalline HfO₂ with an oxide layer of 75% Ce and 25% Gd", "family": "dipole layers between amorphous silica and largely crystalline hafnia", "design": {"dopant": "Ce", "codopant": "Gd", "share": 25}, "added_cations_1e14_per_cm2": {"Ce": 5.44, "Gd": 1.81}, "method": "Learned potentials made this structure. NEP89 quenched the two films, and PET-MAD relaxed them, and then, with every mass set to 25 u, melted the middle of the stack at 5000 K, held it at 3200 K for 4.5 ps, cooled it to 1400 K in 9 ps and then to 100 K, and relaxed it. r²SCAN in VASP at 420 eV (PAW, Γ point, dipole correction) then relaxed it for up to 12 steps, towards 0.12 eV/Å. Atoms tagged 0 stayed where the potentials put them, and those tagged 2 moved as one body. A threshold shift is the vacuum step of a blank, which is the same stack with a layer of HfO₂, less this stack's. The learned potential is poor for open 4f shells, so it melted Y in place of Gd, and only the DFT relaxation tells the two apart. There Gd is trivalent, with its 4f electrons held in the core, so their levels are left out of the gap. Our DFT code has no PAW file of Eu, Gd or Yb with 4f in the core, so VASP calculated these cells. The undoped ones are our DFT code's.", "check_against_measurements": "This method missed its check: for six elements, differences between mean shifts were 0.32 V off, where 0.25 was allowed and predicting no change gives 0.44. That supports a large change's direction, and not its size. The other quantities are unchecked. No measured shift was compared for Ce. Measured with Gd alone, in other stacks: about −0.35 V from a cap of unknown dose, though +0.11 V without the gate's silicon overlayer (Caraveo-Frescas et al., Applied Physics Letters, 2012).", "limits": "There is no silicon channel, gate metal or fixed charge, and the layer was put at the interface by hand. The potentials have no explicit long-range electrostatics. PET-MAD's energies favour large dipoles more than r²SCAN's do, so it probably exaggerates differences between layers. The slab's free faces can set its gap. The melt's height is fixed by an assumed volume for each oxide, which the added thickness mostly repeats.", "note": "This is one small glass. Its step scatters from glass to glass by 0.6 to 1.2 V, depending on the layer, so only the mean of many is a prediction. A state's shares are of its weight inside VASP's PAW spheres, and another division would give other shares.", "zero_of_the_shifts": "The blank only adds HfO₂ to HfO₂, which should shift nothing, yet its vacuum step lies 0.26 ± 0.05 V from that of the stack with no layer, for an unknown cause. So the zero of these shifts is unsure by about that much, and those from the blank were mostly more negative than the measured ones.", "threshold_shift_of_all_cells_V": {"mean": -0.508, "standard_error": 0.065, "cells": 121, "mean_from_the_stack_with_no_layer": -0.233}, "r2SCAN": {"vacuum_step_hafnia_less_silica_eV": -1.632, "slab_gap_eV": 1.258, "highest_filled_state_shares": {"O": 0.85, "Si": 0.0, "Hf": 0.05, "Gd": 0.01, "Ce": 0.09}, "lowest_empty_state_shares": {"O": 0.02, "Si": 0.0, "Hf": 0.01, "Gd": 0.0, "Ce": 0.98}, "threshold_shift_V": 0.634, "largest_force_left_eV_per_angstrom": 0.229, "dopants": {"Ce": {"effective_coordination_number": 5.51, "oxygen_bond_angstrom": 2.275, "share_of_its_oxygens_on_Si": 0.23, "share_of_its_oxygens_on_Hf": 0.77}, "Gd": {"effective_coordination_number": 5.03, "oxygen_bond_angstrom": 2.251, "share_of_its_oxygens_on_Si": 0.2, "share_of_its_oxygens_on_Hf": 0.6}}, "Si_O_Si_bridges": 42, "oxygens_on_one_Si": 12, "O_O_bonds": 0}, "structure_from_the_learned_potentials": {"cell_angstrom": [10.5, 10.5, 30.0], "elements": "O O Si Si Si Si O Si O O O Si O O O O O O O O Si Si Si Si O O O O O O O Si O O O O O O Si O Si O O O Si Si Si Si O O Si Si Si O O O Si O O O O O O Si Si Si O O O O O O Hf O O O Hf O Hf O O Hf Hf O Hf O O O O Hf O Hf Hf O O O O O O O O O O O O O O O O Hf O O Hf Hf O Hf O O O O Hf Hf Hf O Hf Hf Hf Hf O O O O O O Hf O O O O Hf Hf O O Hf Gd O Ce O O Ce O O O O O Gd Ce Ce O Ce O O O O O Ce O", "tags": "01000011111001110101001001000010001001101101101111101111101100010011000011211122222122212221112211222121211111121222211212121221121122211211212111111111111111111111111", "positions_angstrom": [[1.488, 1.186, 7.26], [3.369, 1.494, 9.906], [5.208, 3.607, 6.604], [2.001, 6.512, 8.825], [0.108, 1.765, 7.954], [2.524, 10.424, 7.034], [2.105, 3.088, 11.413], [0.482, 9.911, 12.035], [8.949, 5.787, 15.871], [5.887, 1.429, 11.713], [8.353, 2.569, 11.359], [10.142, 4.735, 8.254], [2.964, 9.984, 8.552], [8.383, 7.532, 10.474], [4.74, 9.825, 10.685], [2.382, 8.187, 19.985], [0.076, 7.246, 5.46], [5.114, 5.985, 17.105], [6.92, 10.474, 6.472], [5.704, 9.671, 13.21], [5.449, 0.636, 6.806], [6.545, 5.991, 6.745], [4.169, 5.834, 11.819], [3.738, 6.014, 6.469], [5.057, 3.62, 8.22], [6.371, 3.75, 10.394], [7.717, 6.801, 5.989], [5.443, 2.107, 6.127], [2.614, 6.814, 5.636], [1.752, 9.341, 6.102], [2.039, 7.275, 10.211], [5.653, 4.68, 9.283], [9.348, 0.839, 7.445], [1.266, 7.563, 7.828], [7.337, 9.887, 11.151], [9.539, 5.99, 7.433], [3.376, 6.123, 8.054], [1.449, 8.613, 12.33], [9.228, 3.959, 11.24], [9.103, 8.836, 6.575], [5.905, 10.29, 11.747], [0.579, 1.86, 9.512], [10.342, 3.314, 7.474], [10.408, 10.33, 13.485], [6.765, 2.77, 11.618], [9.23, 7.217, 6.389], [5.549, 4.244, 14.002], [3.866, 6.869, 16.413], [4.511, 5.407, 10.277], [9.378, 4.342, 9.661], [1.887, 1.754, 10.532], [4.172, 0.146, 9.431], [1.432, 7.141, 11.711], [6.694, 8.016, 15.897], [8.321, 5.201, 11.856], [10.403, 6.64, 11.908], [8.733, 6.787, 11.893], [7.96, 9.428, 8.669], [1.5, 0.515, 11.476], [9.88, 9.616, 10.828], [6.523, 4.466, 6.178], [3.907, 4.44, 6.041], [3.986, 0.092, 6.286], [8.418, 9.143, 10.238], [1.427, 7.761, 6.212], [8.323, 10.082, 7.243], [6.712, 3.407, 13.15], [2.531, 6.034, 12.264], [5.176, 6.732, 6.278], [1.083, 5.178, 8.865], [6.45, 5.825, 8.396], [5.37, 0.556, 8.425], [7.595, 1.457, 20.383], [5.913, 0.618, 16.518], [7.477, 4.253, 22.718], [9.306, 5.596, 20.861], [4.218, 1.211, 20.371], [9.004, 8.14, 20.38], [7.478, 8.034, 24.097], [0.482, 6.787, 22.515], [3.978, 4.259, 22.727], [5.728, 5.37, 23.001], [3.976, 8.037, 24.102], [9.172, 0.289, 20.949], [5.728, 0.126, 23.009], [0.478, 4.258, 22.727], [9.227, 1.488, 24.489], [5.775, 2.696, 20.659], [2.226, 1.493, 24.497], [3.977, 2.789, 24.121], [5.728, 1.49, 24.487], [0.485, 7.521, 20.471], [9.317, 9.007, 18.43], [5.797, 5.561, 20.804], [2.228, 9.185, 24.534], [2.227, 3.938, 24.54], [1.463, 1.158, 18.491], [9.184, 1.73, 15.68], [9.224, 3.933, 24.539], [0.48, 9.512, 22.717], [3.97, 1.54, 22.534], [4.195, 2.288, 18.625], [2.226, 6.743, 24.48], [3.7, 8.057, 17.601], [7.476, 1.535, 22.532], [10.288, 3.752, 12.466], [4.739, 3.283, 14.965], [7.351, 2.508, 18.663], [0.471, 9.595, 19.544], [7.561, 1.691, 16.872], [7.332, 3.581, 16.186], [3.966, 6.788, 22.516], [6.014, 7.786, 13.91], [0.479, 8.035, 24.102], [5.73, 9.181, 24.529], [2.228, 0.131, 23.014], [7.478, 9.508, 22.71], [2.149, 1.68, 14.1], [2.49, 10.306, 16.331], [3.976, 9.512, 22.717], [0.538, 1.093, 20.368], [0.477, 2.788, 24.121], [7.483, 6.779, 20.136], [9.229, 6.738, 24.469], [0.222, 4.242, 20.279], [9.228, 5.369, 23.001], [2.227, 5.375, 23.006], [2.227, 9.672, 18.262], [7.775, 7.718, 18.105], [5.731, 3.935, 24.54], [4.046, 10.262, 18.876], [3.572, 4.784, 19.011], [5.726, 6.741, 24.467], [0.479, 1.54, 22.534], [7.477, 2.786, 24.117], [2.372, 0.362, 20.959], [7.372, 5.386, 18.618], [9.226, 9.178, 24.527], [6.344, 5.553, 14.586], [7.125, 6.181, 16.643], [9.229, 0.125, 23.01], [9.516, 2.642, 20.291], [7.476, 6.782, 22.513], [2.354, 3.137, 18.32], [0.469, 5.787, 16.792], [2.476, 6.09, 16.301], [1.915, 3.635, 13.429], [4.418, 4.561, 12.833], [10.472, 9.495, 16.879], [5.846, 9.19, 17.87], [1.745, 5.725, 20.789], [0.39, 4.207, 15.016], [1.722, 2.88, 20.376], [0.6, 4.284, 18.343], [5.073, 7.044, 12.282], [3.897, 1.47, 15.698], [8.86, 3.964, 14.599], [5.677, 4.013, 18.99], [4.301, 7.504, 15.003], [3.855, 6.716, 20.034], [7.945, 7.472, 13.102], [5.914, 0.211, 20.808], [5.786, 7.937, 19.712], [7.929, 0.042, 18.395], [2.369, 2.755, 16.451], [0.596, 0.531, 15.405], [0.126, 7.153, 18.532]]}, "structure_after_r2SCAN": {"cell_angstrom": [10.5, 10.5, 30.0], "elements": "O O Si Si Si Si O Si O O O Si O O O O O O O O Si Si Si Si O O O O O O O Si O O O O O O Si O Si O O O Si Si Si Si O O Si Si Si O O O Si O O O O O O Si Si Si O O O O O O Hf O O O Hf O Hf O O Hf Hf O Hf O O O O Hf O Hf Hf O O O O O O O O O O O O O O O O Hf O O Hf Hf O Hf O O O O Hf Hf Hf O Hf Hf Hf Hf O O O O O O Hf O O O O Hf Hf O O Hf Gd O Ce O O Ce O O O O O Gd Ce Ce O Ce O O O O O Ce O", "tags": "01000011111001110101001001000010001001101101101111101111101100010011000011211122222122212221112211222121211111121222211212121221121122211211212111111111111111111111111", "positions_angstrom": [[1.488, 1.186, 7.26], [3.414, 1.533, 9.847], [5.208, 3.607, 6.604], [2.001, 6.512, 8.825], [0.108, 1.765, 7.954], [2.524, 10.424, 7.034], [2.199, 3.114, 11.374], [0.515, 9.95, 11.94], [9.048, 5.74, 15.501], [5.939, 1.405, 11.575], [8.394, 2.535, 11.31], [10.142, 4.735, 8.254], [2.964, 9.984, 8.552], [8.491, 7.465, 10.401], [4.716, 9.802, 10.677], [2.502, 8.174, 19.715], [0.076, 7.246, 5.46], [5.255, 6.034, 16.858], [6.92, 10.474, 6.472], [5.692, 9.756, 13.189], [5.449, 0.636, 6.806], [6.545, 5.991, 6.745], [4.198, 5.862, 11.76], [3.738, 6.014, 6.469], [5.057, 3.62, 8.22], [6.434, 3.79, 10.375], [7.717, 6.801, 5.989], [5.443, 2.107, 6.127], [2.614, 6.814, 5.636], [1.752, 9.341, 6.102], [2.052, 7.28, 10.209], [5.653, 4.68, 9.283], [9.348, 0.839, 7.445], [1.266, 7.563, 7.828], [7.32, 9.736, 11.151], [9.539, 5.99, 7.433], [3.376, 6.123, 8.054], [1.428, 8.63, 12.334], [9.299, 3.907, 11.178], [9.103, 8.836, 6.575], [5.912, 10.278, 11.683], [0.596, 1.918, 9.507], [10.342, 3.314, 7.474], [10.442, 10.489, 13.346], [6.807, 2.747, 11.536], [9.23, 7.217, 6.389], [5.613, 4.234, 13.92], [3.936, 6.746, 16.106], [4.489, 5.379, 10.238], [9.344, 4.357, 9.629], [1.938, 1.791, 10.485], [4.172, 0.146, 9.431], [1.477, 7.154, 11.714], [6.833, 8.048, 15.633], [8.418, 5.146, 11.884], [10.468, 6.602, 11.924], [8.813, 6.744, 11.839], [7.96, 9.428, 8.669], [1.581, 0.463, 11.314], [9.886, 9.619, 10.778], [6.523, 4.466, 6.178], [3.907, 4.44, 6.041], [3.986, 0.092, 6.286], [8.442, 9.089, 10.206], [1.427, 7.761, 6.212], [8.323, 10.082, 7.243], [6.726, 3.34, 13.076], [2.605, 6.089, 12.277], [5.176, 6.732, 6.278], [1.083, 5.178, 8.865], [6.45, 5.825, 8.396], [5.37, 0.556, 8.425], [7.671, 1.383, 19.903], [6.12, 0.492, 16.123], [7.556, 4.176, 22.194], [9.375, 5.5, 20.366], [4.298, 1.15, 19.847], [9.114, 8.065, 19.985], [7.557, 7.957, 23.573], [0.561, 6.71, 21.992], [4.056, 4.182, 22.204], [5.807, 5.292, 22.478], [4.055, 7.96, 23.579], [9.246, 0.243, 20.434], [5.807, 0.048, 22.486], [0.557, 4.181, 22.204], [9.306, 1.411, 23.966], [5.782, 2.618, 20.114], [2.306, 1.416, 23.974], [4.056, 2.712, 23.597], [5.807, 1.413, 23.964], [0.609, 7.516, 20.08], [9.426, 8.979, 18.089], [5.868, 5.476, 20.29], [2.307, 9.108, 24.01], [2.306, 3.86, 24.017], [1.48, 1.082, 17.985], [9.388, 1.772, 15.43], [9.303, 3.856, 24.015], [0.559, 9.435, 22.194], [4.049, 1.462, 22.011], [4.224, 2.16, 18.022], [2.305, 6.665, 23.957], [3.495, 7.806, 17.331], [7.555, 1.458, 22.008], [10.401, 3.661, 12.336], [4.701, 3.334, 14.876], [7.465, 2.472, 18.234], [0.568, 9.544, 19.183], [7.718, 1.615, 16.496], [7.358, 3.46, 15.788], [4.044, 6.711, 21.993], [6.082, 7.837, 13.709], [0.558, 7.958, 23.578], [5.809, 9.104, 24.005], [2.307, 0.054, 22.491], [7.557, 9.431, 22.187], [2.497, 1.489, 13.722], [2.685, 10.159, 16.027], [4.055, 9.435, 22.194], [0.61, 1.068, 19.874], [0.556, 2.711, 23.598], [7.602, 6.68, 19.7], [9.308, 6.661, 23.946], [0.321, 4.209, 19.77], [9.306, 5.292, 22.478], [2.306, 5.298, 22.482], [2.302, 9.537, 17.929], [7.948, 7.654, 17.744], [5.81, 3.858, 24.016], [4.158, 10.15, 18.405], [3.628, 4.661, 18.48], [5.805, 6.664, 23.944], [0.558, 1.463, 22.011], [7.556, 2.709, 23.594], [2.46, 0.334, 20.425], [7.495, 5.302, 18.182], [9.305, 9.101, 24.004], [6.38, 5.586, 14.41], [7.28, 6.176, 16.311], [9.308, 0.048, 22.487], [9.635, 2.6, 19.783], [7.555, 6.704, 21.99], [2.398, 3.054, 17.798], [0.625, 5.9, 16.342], [2.714, 5.76, 15.757], [2.211, 3.538, 13.45], [4.491, 4.589, 12.755], [10.633, 9.422, 16.568], [5.975, 9.121, 17.486], [1.856, 5.66, 20.298], [0.517, 4.188, 14.775], [1.813, 2.837, 19.817], [0.725, 4.298, 17.844], [5.14, 7.079, 12.127], [4.104, 1.263, 15.363], [9.022, 3.863, 14.301], [5.732, 3.938, 18.429], [4.405, 7.6, 14.825], [3.933, 6.622, 19.545], [8.003, 7.484, 13.001], [5.993, 0.145, 20.291], [5.902, 7.851, 19.257], [8.009, -0.022, 17.998], [2.258, 2.521, 15.929], [0.831, 0.577, 15.235], [0.297, 7.16, 18.15]]}, "run_times": ["melt and quench of 2 cells with the learned potential PET-MAD, 64 runs (167 atoms): 2,707 to 6,148 s each on 4 vCPUs (AMD EPYC, Intel Xeon).", "r²SCAN relaxation in VASP, 127 runs (167 atoms): 1,610 to 22,745 s each on 16 vCPUs (AMD EPYC, Intel Xeon).", "HSE06 single point in VASP, 4 runs (167 atoms): 1,684 to 2,945 s each on 16 vCPUs (AMD EPYC, Intel Xeon).", "r²SCAN relaxation in VASP, with no result as it passed its time limit: 24,004 s on 16 vCPUs (Intel Xeon)."]}